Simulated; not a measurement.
{"step": "Ir(C2H4)2(acac)* + O* → Ir(CH3C(O)CHC(CH2)O)(C2H4)2* + OH*", "abbreviations": {"acac": "acetylacetonate, C5H7O2"}, "face": "Ir(100)", "about": "Part of a network of reactions for the thermal atomic layer deposition of Ir on itself. The slab was cut from the crystal at rev-vdW-DF2's lattice (a = 3.859 Å), and is 7.7 Å thick, with its lowest 60% of atoms held. In rev-vdW-DF2 its surface energy is 22% above that of the lowest face that was tried, (111). In rev-vdW-DF2's tests of this slab with Cl, CO and an adatom, a finer k-mesh than the energies' moved an energy of adsorption by up to 0.009 eV (0.5%), a wider cell (where the site was the same) by 0.02 eV (0.9%), and more held layers by 0.06 eV (3.3%), where the percentages are of those energies' mean size. This face is as it was cut. A real clean Ir(100) takes on a denser, nearly hexagonal top layer, which many adsorbates undo, and which wasn't calculated.", "method": "Plane-wave PAW DFT in our DFT code. rev-vdW-DF2 made the structures and vibrations, from starts that learned potentials proposed, and r²SCAN+rVV10, optB88-vdW and RPBE are single points on those structures. optB88-vdW is close kin to rev-vdW-DF2, so their agreement shows little, and RPBE has no dispersion, so it binds large fragments too weakly. A star marks what is adsorbed. Each fragment is alone in its cell on a clean face, where a film that grows is crowded and rough. Energies are electronic, with no zero-point energy unless they say so. The slab is Ir125, with its lowest 75 atoms held, in a cell of 1.86 nm² by 25 Å, with a dipole correction. Its k-mesh is 2×2 shifted for structures and 3×3 shifted for energies, which are extrapolated from a Gaussian smearing of 0.2 eV. Each energy had a search for lower electronic states. rev-vdW-DF2's also tested for a magnet, and the other methods have spin only where it found one. Wavenumbers are with the slab held still, so by the reduced mass the stretch of a bond to one of its atoms is too low, by up to about half where that atom is much the lighter. Reactants and products are each at their lowest found, and apart, from runs that aren't among those timed here. For a metal complex that any cycle doses, a whole silane, H2, O2, O3 and N2O, that is only among the forms in which it lands from the gas. Atoms count as bonded within 1.22 times the sum of their covalent radii plus 0.1 Å, and hollows of different stacking aren't told apart.", "search": "The learned potential PET-MAD began 18 scans and 40 guesses with the bonds half made, and refined the lowest, which it also tried at 24 other places. Another learned potential climbed from 32 copies of the lowest tops. DFT tried 2 of the lowest paths, and a lower one may exist. Moves between sites and conformers are taken to be faster than the step. One calculator jumped between all these structures, which is the likely cause of any warning on its trajectory's energy.", "known_errors": ["Against 15 barriers of small molecules on Ru, Rh, Ir and NiAl, derived from measurements (three are those of functionals that match molecular beams, one of them RPBE), the mean absolute error was 0.41 eV (46% of the mean size) in rev-vdW-DF2, 0.50 (55%) in r²SCAN+rVV10, 0.35 (39%) in optB88-vdW and 0.16 (18%) in RPBE. On average rev-vdW-DF2 put the 7 from the gas 0.56 eV (77%) too low, the 5 splittings on the surface 0.29 eV (31%) too low and the 3 recombinations 0.28 eV (22%) too high. In rev-vdW-DF2, 29 differences between them of over 0.2 eV (0.87 on average) were 58% off, and 86% had the right sign. So rev-vdW-DF2 missed our pass mark (0.2 eV and 25%, with differences under 50% off and 85% right in sign). RPBE met it. Trends between faces are barely tested. No measured case had a halogen, a precursor or a large ligand, or was on Mo or a silicide.", "In all 26 whole reactions that were checked against tabulated enthalpies (of metal halides, carbonyls and RuO₄), all four methods put the way from the gaseous precursor to the film too far uphill, by a mean 1.6 to 1.9 eV a molecule (47% to 57% of the mean size). Their spread doesn't show this error, and how it's shared among the steps is unknown.", "A random 162 steps were searched again on PET-MAD alone, about three times as hard and from another seed. In rev-vdW-DF2 its top was over 0.1 eV lower (about 14% of a typical barrier) in 24, and that much higher in 11. Only 10 of the lower ones were converged saddles that lead to the products, and those were at most 0.5 eV lower.", "As a test of the program alone, VASP made r²SCAN+rVV10 single points on the same structures for 1099 steps of smaller fragments without spin. Its barriers differed from our DFT code's by a mean 0.004 eV (0.6% of their mean size), and by at most 0.03."], "outcome": "The top is a saddle that was converged on DFT's forces, with a negative curvature along its mode. DFT relaxations from its two sides gave the structures before and after it. Those could stop at 0.05 eV/Å, so either may be a shelf and no true minimum.", "top_above_the_reactants_eV": {"rev-vdW-DF2": 0.61, "r²SCAN+rVV10": 0.61, "optB88-vdW": 0.67, "RPBE": 0.79, "range": "0.18 eV, 27% of their mean size (0.06 eV without RPBE)"}, "reaction_energy_eV": {"rev-vdW-DF2": -0.89, "r²SCAN+rVV10": -1.02, "optB88-vdW": -0.84, "RPBE": -0.99, "range": "0.18 eV, 19% of their mean size (0.18 eV without RPBE)", "signs": "agree"}, "rates": {"about": "By transition-state theory, at kT/h over the highest in free energy of the top and the two sides, with no tunnelling, diffusion or count of equivalent paths. Where two fragments meet, a constant is per site, and is to be multiplied by both coverages. The adsorbate's atoms vibrate harmonically on a rigid slab, with imaginary modes and those under 50 cm⁻¹ raised to that, which understates the entropy of what is loosely bound.", "°C": [200, 300, 400], "forward": {"rev-vdW-DF2_zero_point_change_to_the_top_eV": -0.1, "rev-vdW-DF2_prefactor_over_the_top_at_300_°C_per_s": "3.1e+11", "log10_rate_constant_per_s": {"rev-vdW-DF2": [6.1, 7.0, 7.7], "r²SCAN+rVV10": [6.1, 7.0, 7.7], "optB88-vdW": [5.4, 6.5, 7.2], "RPBE": [4.2, 5.5, 6.4], "range": [1.9, 1.5, 1.3], "range_without_RPBE": [0.7, 0.5, 0.5]}}, "backward": {"rev-vdW-DF2_zero_point_change_to_the_top_eV": -0.05, "rev-vdW-DF2_prefactor_over_the_top_at_300_°C_per_s": "1.4e+11", "log10_rate_constant_per_s": {"rev-vdW-DF2": [-4.3, -1.6, 0.2], "r²SCAN+rVV10": [-5.6, -2.7, -0.7], "optB88-vdW": [-4.4, -1.8, 0.1], "RPBE": [-7.2, -4.1, -1.8], "range": [2.9, 2.5, 2.0], "range_without_RPBE": [1.3, 1.1, 0.9]}}}, "in_rev-vdW-DF2": {"apart": {"Ir(C2H4)2(acac)*": "Ir to 4 Ir; C to 1 Ir (×3); H to 1 Ir; O to 1 Ir", "O*": "O to 2 Ir", "Ir(CH3C(O)CHC(CH2)O)(C2H4)2*": "Ir to 4 Ir; C to 2 Ir; H to 1 Ir; C to 1 Ir (×2); O to 1 Ir", "OH*": "O to 2 Ir"}, "along_the_path": {"before": {"eV_against_the_top_on_the_structures_mesh": -0.7, "parting_C14–H16_Å": 1.09, "forming_H16–O28_Å": 2.67, "bonded": "Ir to 4 Ir; C to 2 Ir; H to 1 Ir; C to 1 Ir (×2); O to 1 Ir; O to 2 Ir"}, "top": {"eV_against_the_top_on_the_structures_mesh": 0.0, "parting_C14–H16_Å": 1.54, "forming_H16–O28_Å": 1.1, "bonded": "Ir to 4 Ir; C to 2 Ir; H to 1 Ir; C to 1 Ir (×2); O to 1 Ir; O to 2 Ir"}, "after": {"eV_against_the_top_on_the_structures_mesh": -0.29, "parting_C14–H16_Å": 2.15, "forming_H16–O28_Å": 0.99, "bonded": "Ir to 4 Ir; C to 2 Ir; H to 1 Ir; O to 1 Ir (×2); C to 1 Ir (×2); O to 2 Ir"}}, "at_the_top": {"bonds_to_the_slab_Å": {"Ir1–Ir(s)": [2.69, 2.75, 2.76, 2.78], "C5–Ir(s)": [2.09, 2.48], "H7–Ir(s)": [1.91], "C20–Ir(s)": [2.19], "C22–Ir(s)": [2.17], "O27–Ir(s)": [2.04], "O28–Ir(s)": [2.03, 2.04]}, "own_bonds_Å": {"Ir1–C2": 2.14, "C2–C5": 1.5, "C5–H7": 1.18, "Ir1–C8": 2.21, "Ir1–C11": 2.17, "C8–C11": 1.41, "C14–C18": 1.4, "Ir1–O19": 2.13, "C18–O19": 1.3, "C18–C20": 1.51, "C20–C22": 1.51, "C22–C23": 1.52, "Ir1–O27": 2.21, "C22–O27": 1.42}, "bader_charge_e": -0.95, "bader_charges_e": {"Ir1": 0.61, "C2": -0.08, "C5": -0.18, "C8": -0.09, "C11": -0.08, "C14": -0.15, "C18": 0.69, "O19": -1.06, "C20": -0.12, "C22": 0.37, "C23": 0.03, "O27": -0.92, "O28": -0.93}, "work_function_eV": {"clean": 5.81, "with_it": 4.94}, "d_band_centre_of_the_bonded_atoms_when_clean_eV": -2.03, "largest_move_of_a_slab_atom_Å": 0.13, "wavenumbers_cm-1": "309i 70 82 100 122 127 137 171 178 180 191 203 211 234 237 260 262 293 312 351 357 384 417 450 463 482 499 525 545 559 566 602 639 660 698 737 757 774 797 820 921 948 953 966 980 999 1004 1007 1026 1040 1047 1113 1136 1152 1168 1177 1181 1201 1219 1275 1325 1338 1341 1380 1412 1416 1419 1420 1472 1576 2096 2906 2927 2957 2958 2992 3008 3018 3027 3043 3045 3098 3132 3140", "structure_Å": "Ir1 0.00 0.00 2.00; C2 -1.78 0.89 2.79; H3 -2.40 0.06 3.16; H4 -1.37 1.48 3.62; C5 -2.54 1.79 1.86; H6 -2.53 2.85 2.15; H7 -3.69 1.49 1.90; C8 -0.67 -1.86 2.96; H9 -1.76 -2.00 2.92; H10 -0.09 -2.70 2.57; C11 -0.10 -1.00 3.92; H12 0.93 -1.16 4.25; H13 -0.73 -0.44 4.62; C14 3.01 2.74 3.54; H15 4.09 2.86 3.61; H16 2.74 3.64 2.32; H17 2.39 3.27 4.26; C18 2.48 1.60 2.92; O19 1.21 1.37 3.08; C20 3.44 0.76 2.10; H21 4.45 0.93 2.51; C22 3.23 -0.73 2.01; C23 3.95 -1.53 3.09; H24 3.56 -1.24 4.08; H25 5.03 -1.34 3.06; H26 3.78 -2.61 2.95; O27 1.88 -1.16 1.95; O28 2.64 4.38 1.50; Ir(s) -1.48 -1.27 0.05; Ir(s) -1.43 1.47 0.12; Ir(s) 1.25 -1.34 0.02; Ir(s) 1.21 1.45 -0.01; Ir(s) -4.23 1.45 0.07; Ir(s) 3.93 1.44 0.08; Ir(s) 4.00 -1.25 0.05; Ir(s) 4.07 4.21 0.08; Ir(s) 1.19 4.20 0.08"}}, "notes": ["Whatever has over nine atoms other than H is in a wider cell than the rest. Each energy is taken against its own cell's clean slab."], "run_times": ["a search for a fragment's poses with the learned potential PET-MAD (152 atoms): 2,824 s on 16 vCPUs (AMD EPYC).", "a search for a step's saddles with the learned potential PET-MAD (153 atoms): 3,939 s on 16 vCPUs (AMD EPYC).", "rev-vdW-DF2 search for a saddle and its ends in our DFT code, with the learned potential PET-MAD choosing the steps (153 atoms): 2,335 s on 16 vCPUs (AMD EPYC).", "rev-vdW-DF2 relaxation of a slab in our DFT code (125 atoms): 186 s on 16 vCPUs (Intel Xeon).", "a run of our DFT code that needed more memory, 2 runs (125 to 153 atoms): 343 to 450 s each on 16 vCPUs (AMD EPYC, Intel Xeon).", "rev-vdW-DF2 single point on a slab in our DFT code, with a search for lower electronic states, 2 runs (125 to 153 atoms): 690 to 863 s each on 32 vCPUs (AMD EPYC, Intel Xeon).", "r²SCAN+rVV10 single point on a slab in our DFT code, with a search for lower electronic states, 2 runs (125 to 153 atoms): 405 to 560 s each on 16 vCPUs (AMD EPYC).", "optB88-vdW single point on a slab in our DFT code, with a search for lower electronic states, 2 runs (125 to 153 atoms): 155 to 237 s each on 16 vCPUs (AMD EPYC).", "RPBE single point on a slab in our DFT code, with a search for lower electronic states, 2 runs (125 to 153 atoms): 231 to 281 s each on 16 vCPUs (Intel Xeon).", "rev-vdW-DF2 single point on a slab in our DFT code, with a search for lower electronic states (125 atoms): 291 s on 16 vCPUs (Intel Xeon).", "searches for saddles and their ends with a learned potential, and not DFT (153 atoms): 23 s on one shared H100.", "rev-vdW-DF2 force constants of an adsorbate by finite differences in our DFT code, 5 runs (153 atoms): 1,417 to 2,107 s each on 16 vCPUs (AMD EPYC)."]}